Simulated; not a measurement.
{"formula": "CsErNb6Br18", "space_group": "P-31c", "property": "relaxed structure and formation energy", "method": {"name": "r²SCAN+rVV10", "program": "our DFT code"}, "notes": ["A learned potential took the relaxation's first steps, and DFT finished it. No distortion of lower symmetry was looked for, except any that an order of spins or orbitals brings, so the crystal may be unstable against one.", "The hull is built from a list of measured and predicted phases of these elements, in the same method. Most of those were relaxed by a learned potential and then loosely by DFT, which in a few left the potential's cell as it was.", "A label such as Br1 counts that element's sites, in the structure's order.", "Our list of phases has no other structure of this formula, so none was compared.", "Er is calculated as trivalent, with its 4f electrons held in the core, so their moment and levels are left out. Its PAW file is pslibrary's, regenerated with an added f projector that was set by agreement with VASP.", "Holding 4f in the core leaves false steps in formation energy from one lanthanide to the next. The energy above the hull mostly cancels these steps. A frozen 4f shell overstates the lanthanides' contraction. In our r²SCAN tests against measured cells, insulators' volumes were typically 2% too large with Pr or Nd and 1 to 2% too small with Dy to Tm, against 0.5% too large with Y, La or Lu."], "caution": "Some of these results are doubtful; see the notes after them.", "structure": {"cell": {"a": 9.685, "c": 18.114}, "sites": [["Cs", "2c", "1/3", "2/3", 0.25], ["Er", "2d", "2/3", "1/3", 0.25], ["Nb", "12i", 0.0376, 0.1907, 0.566], ["Br", "12i", 0.0446, 0.2348, 0.338], ["Br", "12i", 0.0821, 0.4513, 0.6619], ["Br", "12i", 0.1447, 0.4236, 0.0009]], "relaxed_in": "r²SCAN+rVV10", "before_relaxation": {"source": "a calculated one from the Materials Project", "space_group": "P-31c", "cell": {"a": 9.949, "c": 18.545}, "sites": [["Cs", "2c", "1/3", "2/3", 0.25], ["Er", "2d", "2/3", "1/3", 0.25], ["Nb", "12i", 0.0379, 0.1876, 0.565], ["Br", "12i", 0.0454, 0.2303, 0.3406], ["Br", "12i", 0.0869, 0.45, 0.6626], ["Br", "12i", 0.1404, 0.415, 0.0009]]}}, "values": {"formation_energy_eV_per_atom": -1.341, "energy_above_hull_meV_per_atom": 0, "band_gap_eV": 1.05, "gap_is_direct": true, "least_direct_gap_eV": 1.05, "density_g_per_cm3": 5.18, "volume_Å3_per_atom": 28.29, "magnetic_order_without_4f_moments": "none", "dimensions_of_bonding": 3, "is_polar": false, "nearest_neighbours_Å": {"Nb–Br": 2.59, "Er–Br": 2.78, "Cs–Br": 3.93}, "neighbours": {"Cs": "12 Br (6 at 3.93 and 6 at 4.02 Å)", "Er": "6 Br at 2.78 Å [ErBr₆ octahedron, angles 82 to 99°]", "Nb": "5 Br (1 at 2.59, 3 at 2.60 and 1 at 2.91 Å) and 4 Nb (2 at 2.93 and 2 at 2.94 Å)", "Br1": "2 Nb at 2.59 and 2.60 Å (69° apart) and 1 Cs at 4.02 Å", "Br2": "1 Er at 2.78 Å, 1 Nb at 2.91 Å and 1 Cs at 3.93 Å", "Br3": "2 Nb at 2.60 Å (69° apart)"}, "lowest_mixture_of_other_formulas": [{"formula": "Nb3Br8", "space_group": "R-3m", "share_of_atoms": 0.74, "formation_energy_eV_per_atom": -1.123, "structure_is_from": "the Materials Project"}, {"formula": "Cs3Er2Br9", "space_group": "R-3c", "share_of_atoms": 0.135, "formation_energy_eV_per_atom": -2.173, "structure_is_from": "the Materials Project"}, {"formula": "CsEr2Br7", "space_group": "Pnma", "share_of_atoms": 0.096, "formation_energy_eV_per_atom": -2.145, "structure_is_by_analogy": true}, {"formula": "Nb", "share_of_atoms": 0.029}], "energy_above_that_mixture_meV_per_atom": -11}, "notes_on_the_results": {"notes": ["Through its 6 Br, Er shares corners with 6 Nb. Through its 5 Br, Nb shares corners with 1 Er and 4 Nb (Nb–Br–Nb 69°). That count leaves out Cs.", "The formation energy is relative to bcc Cs, hcp Er (taken without spin, though weak 5d moments would lower that metal by about 20 meV per atom in r²SCAN with 4f frozen), bcc Nb and solid Br₂.", "The relaxed crystal is itself among the listed phases, one from the Materials Project, and the Materials Project or the COD lists a sample in its space group.", "No lower state came from starting with parallel or opposed spins.", "The band gap is direct, at Γ.", "At its size, the gap in r²SCAN+rVV10 is typically 20 to 40% too narrow, by our tests, and can be under half the real one."], "on_the_method": {"known_error": "On compounds with a large volume per atom in our tests, it missed measured formation enthalpies by 0.06 eV per atom and volumes by 1.7% on average. Its competing phases and elements may have used any of our builds. Put on one zero, their energies agreed within 0.13 meV per atom in nine of ten, but about one magnetic run in fifty ended in another state."}}, "run_times": {"relaxation_and_ground_state": ["The learned potential PET-OMat, first guess at the structure, which DFT may not use (52 atoms): 8 s on 4 vCPUs (AMD EPYC).", "Our DFT code, r²SCAN+rVV10 single point, 4 runs (52 atoms): from 11 s (2×2×2 k-mesh, light settings) to 25 s (32 k-points) on 16 vCPUs (AMD EPYC), summing to 73 s.", "Our DFT code, r²SCAN+rVV10 relaxation (52 atoms, 12 k-points, 6 steps): 20 s on 16 vCPUs (AMD EPYC).", "Our DFT code, r²SCAN+rVV10 single point with band energies, 2 runs (52 atoms, 12 k-points): 16 s (bands at 3 k-points) and 21 s (bands at 18 k-points) on 16 vCPUs (AMD EPYC).", "Together these used 35 vCPU-minutes."]}}